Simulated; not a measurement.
{"material": "amorphous As₄₁Te₅₉", "family": "selector and phase-change alloys", "design": {"base": "Te", "second": "As", "second_percent": 41, "third": null, "third_percent": 0, "fourth": null, "fourth_percent": 0}, "nominal_atomic_percent": {"As": 41.0, "Te": 59.0}, "method": "One cell of this glass. A learned potential (a NEP) made a melt of about 100 atoms at 1400 K. The DFT code then cooled it on r²SCAN+rVV10's own forces, from 1200 to 300 K at 14 K/ps under 0.3 GPa, at Γ, with large-core PAW datasets, a cutoff of 300 eV, a smearing of 0.15 eV, steps of 12 fs and a loose convergence of the electrons. It then relaxed the atoms and the volume at 0 K, with its usual datasets. One cell's values scatter about the glass's. The load was chosen to bring six trial glasses near their measured densities when a learned potential cooled them. So fast a quench leaves more disorder than a real glass has, and the composition may really crystallise or unmix. The DFT code calculated the cells in r²SCAN+rVV10 at Γ, without spin. A cell counts as relaxed if no force is over 0.15 eV/Å. A learned potential proposes how the ions follow a strain or a field, and directions in which it slides are pinned. That can leave one cell's modulus a fifth too high. The moduli are Voigt's averages, an upper bound. Neighbours are counted within 0.4 Å of the sum of their covalent radii but not across four-membered rings, and their means are over the atoms. The mean bond length averages each kind of bond's median. The formation energy is from the elements' crystals, in the same build and at the same cutoff but on their own k-meshes, with no correction. The electrons' responses are plain r²SCAN's. ε∞ and the Born charges are by perturbation theory, on a shifted 2×2×2 mesh. The spectrum is the DFT code's, of independent electrons on a 2×2×2 mesh, with the empty bands raised by HSE06's shift. Tauc's line is fitted where α is 100,000 to 400,000 per cm. The index is at 1550 nm, from that spectrum alone. The index leaves out the defects' absorption, below the Tauc gap or under 0.25 eV in r²SCAN. From that cut up to the foot of the range of Tauc's fit, or to 0.2 eV above the cut if that is higher, ε₂ is capped by a curve of Tauc's form, (1 − cut/E)², which is scaled to meet the spectrum there, so that ε₂ falls to zero with no step. That shape is a choice. The cut, and the share of ε₂ that the cap keeps, are the whole glass's. A nearly gapless cell's index can be a fifth from the others'. In plain r²SCAN this cell's gap is 0.52 eV at Γ, but 0.39 eV on the spectrum's mesh, so a gap at Γ overstates its band gap.", "check_against_measurements": "None of these values has been checked against measurements.", "atoms_in_the_cell": {"As": 40, "Te": 58}, "density_g_per_cm3": 5.338, "youngs_modulus_gpa": null, "mean_coordination": 2.449, "mean_bond_length_angstrom": 2.649, "formation_energy_ev_per_atom": 0.12, "static_dielectric_constant": 25.881, "refractive_index": 4.234, "tauc_gap_ev": 0.736, "bulk_modulus_gpa": null, "shear_modulus_gpa": null, "electronic_dielectric_constant": 15.989, "hse06_gap_between_levels_at_gamma_ev": 0.792, "failures": [], "structure_relaxed_by_dft": {"cubic_cell_side_angstrom": 14.789, "positions_angstrom": {"As": [[10.052, 2.343, 9.678], [2.354, 6.446, 0.865], [0.314, 3.86, 11.893], [6.975, 6.406, 3.775], [10.847, 7.923, 14.161], [9.261, 5.955, 14.372], [13.333, 8.183, 2.138], [1.276, 5.183, 7.259], [2.187, 10.875, 11.054], [8.38, 8.459, 4.211], [7.69, 13.102, 13.921], [11.293, 9.291, 6.513], [10.765, 4.764, 12.757], [5.966, 1.755, 4.317], [2.19, 8.68, 1.936], [3.509, 12.757, 3.464], [2.126, 2.808, 7.089], [0.972, 12.75, 3.104], [2.37, 11.494, 8.634], [10.86, 1.309, 2.998], [7.988, 14.661, 7.274], [4.479, 9.085, 2.824], [7.766, 1.795, 8.783], [6.805, 4.775, 10.074], [8.395, 14.727, 0.928], [10.835, 8.26, 1.855], [3.854, 10.614, 4.713], [10.334, 14.216, 6.519], [6.006, 11.991, 0.617], [14.517, 5.888, 5.441], [9.321, 14.655, 4.281], [7.059, 8.931, 6.263], [8.118, 1.582, 5.516], [14.306, 4.56, 8.965], [11.531, 11.708, 9.039], [3.281, 9.19, 8.34], [5.188, 7.688, 11.741], [9.447, 11.621, 0.103], [12.359, 4.987, 7.479], [5.554, 3.556, 11.868]], "Te": [[12.782, 10.144, 10.852], [13.586, 9.602, 14.737], [14.234, 13.448, 7.002], [9.307, 12.443, 10.191], [0.321, 4.137, 3.565], [5.822, 12.347, 8.277], [6.424, 11.19, 4.993], [9.07, 9.573, 7.955], [7.532, 2.351, 0.198], [6.216, 14.053, 2.319], [4.226, 5.496, 13.147], [9.184, 9.707, 13.126], [10.29, 5.687, 2.026], [4.585, 0.716, 13.971], [1.336, 3.079, 14.217], [1.704, 1.568, 4.767], [10.43, 7.136, 5.254], [4.586, 5.751, 8.912], [1.794, 14.747, 1.593], [6.809, 0.59, 10.941], [3.009, 9.616, 14.259], [11.459, 3.198, 4.687], [5.492, 5.694, 0.804], [5.54, 9.903, 9.57], [14.663, 11.809, 11.887], [12.782, 13.98, 9.338], [13.033, 14.625, 3.557], [0.154, 10.855, 7.43], [2.995, 4.614, 2.592], [14.182, 6.17, 12.739], [5.256, 3.675, 6.133], [3.835, 12.738, 14.191], [13.908, 9.851, 4.141], [0.269, 1.945, 8.776], [11.851, 2.882, 14.21], [3.489, 3.448, 10.249], [1.17, 8.0, 4.842], [10.297, 14.357, 11.962], [2.431, 1.085, 12.262], [14.176, 1.338, 1.284], [10.113, 11.247, 4.94], [4.702, 7.359, 4.77], [8.844, 3.13, 11.944], [10.22, 4.868, 8.979], [11.526, 13.003, 14.018], [11.785, 12.027, 2.89], [11.89, 1.559, 6.895], [7.596, 5.197, 6.035], [7.652, 6.889, 11.341], [1.862, 8.353, 10.406], [13.117, 2.082, 11.902], [14.538, 5.506, 0.627], [5.772, 9.247, 13.835], [3.296, 14.106, 5.704], [7.663, 3.163, 2.807], [12.986, 7.36, 8.338], [0.27, 11.967, 0.68], [4.569, 14.374, 9.692]]}}, "notes_on_the_results": {"why_null": "Values of youngs_modulus_gpa, bulk_modulus_gpa and shear_modulus_gpa that aren't known to be sound are left out."}, "run_times": ["melt and quench on a learned NEP in LAMMPS, and an anneal on PET-MAD-S 1.6, of which only 4 hot melts are used here, 6 runs (98 to 102 atoms): 855 to 1,251 s each on 4 vCPUs (AMD EPYC, Intel Xeon).", "r²SCAN+rVV10 dynamics in the DFT code, for one of a quench's four stages, 16 runs (98 to 102 atoms): 151 to 280 s each on one H100.", "r²SCAN+rVV10 relaxation, 4 runs (98 to 102 atoms): 379 to 721 s each on 8 vCPUs (Intel Xeon).", "r²SCAN optical spectrum and HSE06 levels in the DFT code, 4 runs (98 to 102 atoms): 221 to 504 s each on 16 vCPUs (AMD EPYC, Intel Xeon).", "r²SCAN+rVV10 elastic constants in the DFT code, with the ions' moves proposed by the learned potential PET-MAD-S 1.6, 4 runs (98 to 102 atoms): 190 to 424 s each on 16 vCPUs (AMD EPYC, Intel Xeon).", "r²SCAN response to a field in the DFT code, 4 runs (98 to 102 atoms): 23 to 33 s each on one H100.", "r²SCAN+rVV10 force constants in the DFT code, along moves proposed by the learned potential PET-MAD-S 1.6, 4 runs (98 to 102 atoms): 171 to 364 s each on 16 vCPUs (AMD EPYC, Intel Xeon)."]}